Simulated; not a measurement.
{"material": "amorphous SiO₂/largely crystalline HfO₂ with an oxide layer of 75% Na and 25% Ta", "family": "dipole layers between amorphous silica and largely crystalline hafnia", "design": {"dopant": "Na", "codopant": "Ta", "share": 25}, "added_cations_1e14_per_cm2": {"Na": 5.44, "Ta": 1.81}, "method": "Learned potentials made this structure. NEP89 quenched the two films, and PET-MAD relaxed them, and then, with every mass set to 25 u, melted the middle of the stack at 5000 K, held it at 3200 K for 4.5 ps, cooled it to 1400 K in 9 ps and then to 100 K, and relaxed it. r²SCAN at 500 eV (PAW, Γ point, dipole correction) then relaxed it for up to 12 steps, towards 0.12 eV/Å. Atoms tagged 0 stayed where the potentials put them, and those tagged 2 moved as one body. The undoped stacks' and crystalline oxides' values were calculated beforehand in the DFT code, with the same PAW files. A threshold shift is the vacuum step of a blank, which is the same stack with a layer of HfO₂, less this stack's.", "check_against_measurements": "This method missed its check: for six elements, differences between mean shifts were 0.32 V off, where 0.25 was allowed and predicting no change gives 0.44. That supports a large change's direction, and not its size. The other quantities are unchecked. No measured shift was compared for Na.", "limits": "There is no silicon channel, gate metal or fixed charge, and the layer was put at the interface by hand. The potentials have no explicit long-range electrostatics. PET-MAD's energies favour large dipoles more than r²SCAN's do, so it probably exaggerates differences between layers. The slab's free faces can set its gap. The melt's height is fixed by an assumed volume for each oxide, which the added thickness mostly repeats.", "note": "This is one small glass. Its step scatters from glass to glass by 0.6 to 1.2 V, depending on the layer, so only the mean of many is a prediction. A state's shares are as the DFT code divides it among the atoms, and another division would give other shares.", "zero_of_the_shifts": "The blank only adds HfO₂ to HfO₂, which should shift nothing, yet its vacuum step lies 0.26 ± 0.05 V from that of the stack with no layer, for an unknown cause. So the zero of these shifts is unsure by about that much, and those from the blank were mostly more negative than the measured ones.", "threshold_shift_of_all_cells_V": {"mean": -1.334, "standard_error": 0.088, "cells": 127, "mean_from_the_stack_with_no_layer": -1.066}, "r2SCAN": {"vacuum_step_hafnia_less_silica_eV": -0.456, "slab_gap_eV": 3.703, "highest_filled_state_shares": {"O": 0.93, "Si": 0.0, "Hf": 0.06, "Ta": 0.0, "Na": 0.01}, "lowest_empty_state_shares": {"O": 0.4, "Si": 0.02, "Hf": 0.06, "Ta": 0.49, "Na": 0.03}, "threshold_shift_V": -0.646, "largest_force_left_eV_per_angstrom": 0.113, "dopants": {"Na": {"effective_coordination_number": 4.23, "oxygen_bond_angstrom": 2.38, "share_of_its_oxygens_on_Si": 0.38, "share_of_its_oxygens_on_Hf": 0.67}, "Ta": {"effective_coordination_number": 5.22, "oxygen_bond_angstrom": 1.952, "share_of_its_oxygens_on_Si": 0.36, "share_of_its_oxygens_on_Hf": 0.64}}, "Si_O_Si_bridges": 45, "oxygens_on_one_Si": 6, "O_O_bonds": 0}, "structure_from_the_learned_potentials": {"cell_angstrom": [10.5, 10.5, 28.0], "elements": "O Si O Si O O Si Si O Si O Si O O O O Si O O O O Si Si O O O Si O O O O O Si O O O O Si O O O O Si O O Si Si Si O O O Si O O Si O O O O O O Si Si O O O O O Si Si Si Si O O O O O Hf O Hf O Hf O O O O Hf O O O Hf O O O Hf Hf O O O O O Hf O O O Hf O O O O O Hf Hf Hf Hf Hf Hf O O Hf O O O O Hf Hf O Hf O O Hf O Hf O O O O Hf Hf Hf O O O O Ta O Na O O O Na Ta Na O Na O O Na Na O", "tags": "1100011110000011101010000110011010101000100101000000110010011111111111001212111211112212122112111112212212221221121221222122121222221111221212111111111111111111", "positions_angstrom": [[9.628, 9.748, 11.594], [6.885, 2.106, 10.952], [5.775, 4.204, 5.366], [0.482, 7.724, 6.009], [7.397, 4.171, 7.376], [2.754, 3.798, 9.858], [5.252, 10.446, 10.528], [0.553, 8.962, 11.684], [7.265, 3.277, 11.975], [7.151, 4.893, 5.929], [1.87, 5.605, 8.245], [2.647, 4.184, 8.255], [4.549, 8.046, 6.267], [10.038, 4.964, 7.241], [5.404, 1.458, 11.106], [7.0, 5.238, 10.273], [6.392, 6.601, 9.654], [0.224, 9.252, 5.465], [7.637, 7.657, 9.511], [6.677, 8.81, 7.38], [4.041, 7.6, 13.208], [1.114, 0.074, 5.917], [10.056, 5.0, 5.609], [2.691, 8.866, 8.17], [0.391, 0.531, 7.286], [9.802, 2.955, 15.095], [2.465, 4.044, 11.468], [0.072, 7.45, 7.585], [1.223, 1.496, 5.136], [10.11, 5.833, 9.706], [2.071, 2.712, 12.286], [8.544, 4.627, 5.105], [2.69, 9.173, 9.718], [0.797, 4.043, 5.129], [5.135, 9.464, 11.825], [3.434, 2.932, 5.42], [6.503, 10.056, 9.568], [5.918, 7.465, 6.898], [4.088, 4.281, 7.519], [10.306, 6.548, 5.127], [0.098, 7.394, 11.764], [8.363, 1.619, 7.471], [0.286, 5.98, 8.265], [7.021, 2.605, 9.45], [2.669, 10.062, 5.971], [7.403, 4.88, 11.808], [9.507, 0.617, 8.093], [7.537, 9.067, 8.726], [5.611, 6.534, 8.19], [2.092, 7.518, 5.957], [8.942, 9.605, 8.198], [4.738, 3.371, 6.323], [7.869, 0.947, 11.446], [9.784, 1.134, 9.661], [7.131, 2.637, 7.86], [1.788, 3.089, 7.383], [8.948, 5.361, 12.051], [5.706, 2.26, 7.093], [6.842, 6.506, 5.961], [6.334, 5.294, 12.979], [5.496, 7.079, 10.903], [9.481, 0.818, 11.255], [4.843, 4.607, 13.454], [3.194, 7.981, 10.69], [3.82, 4.681, 12.16], [1.203, 9.456, 10.23], [1.45, 9.37, 12.893], [3.751, 10.418, 9.898], [4.441, 7.968, 11.72], [10.335, 5.89, 11.307], [1.808, 2.898, 5.745], [3.081, 8.616, 6.605], [0.257, 0.317, 17.169], [2.013, 9.066, 22.891], [9.211, 2.743, 18.483], [5.514, 9.064, 22.887], [3.713, 6.23, 16.938], [0.161, 6.511, 18.706], [9.05, 5.376, 19.287], [3.764, 2.666, 22.453], [3.557, 3.296, 16.711], [3.721, 1.909, 18.799], [5.375, 0.594, 15.475], [7.272, 10.366, 17.326], [3.766, 4.136, 21.062], [7.266, 4.134, 21.071], [3.864, 1.855, 15.379], [2.022, 6.623, 22.836], [0.645, 8.199, 17.666], [0.263, 4.139, 21.074], [7.263, 2.662, 22.458], [1.972, 6.492, 15.139], [5.458, 0.237, 19.126], [9.013, 6.622, 22.842], [4.027, 6.884, 18.79], [0.318, 1.55, 18.835], [2.719, 8.948, 15.649], [5.34, 8.258, 15.701], [2.088, 5.931, 19.121], [2.017, 3.814, 22.883], [7.268, 1.409, 20.871], [5.297, 9.696, 17.274], [3.772, 6.664, 20.877], [0.256, 1.413, 20.876], [0.284, 5.099, 17.142], [5.516, 5.253, 21.359], [0.261, 9.384, 21.077], [7.266, 6.662, 20.88], [7.669, 5.43, 16.982], [3.762, 9.384, 21.07], [9.012, 3.813, 22.891], [8.95, 3.843, 16.856], [2.176, 4.924, 16.357], [3.765, 7.915, 22.464], [1.998, 9.661, 17.402], [0.263, 7.917, 22.471], [9.014, 5.254, 21.367], [1.953, 0.191, 19.257], [5.515, 1.37, 22.823], [7.264, 7.914, 22.467], [3.762, 1.409, 20.871], [9.028, 0.261, 19.231], [7.266, 9.381, 21.073], [5.515, 6.62, 22.837], [9.15, 9.408, 17.413], [0.262, 2.666, 22.461], [5.521, 2.72, 18.758], [5.515, 10.498, 21.354], [0.266, 6.665, 20.885], [9.012, 9.065, 22.895], [2.012, 0.001, 21.36], [5.511, 3.812, 22.884], [7.319, 6.484, 18.728], [3.587, 8.744, 18.244], [7.363, 2.648, 16.779], [8.853, 7.811, 18.589], [2.012, 1.374, 22.828], [9.012, 0.002, 21.361], [7.204, 1.549, 18.581], [2.017, 5.255, 21.361], [3.552, 0.666, 17.176], [9.01, 1.371, 22.834], [1.889, 2.773, 18.745], [5.518, 5.525, 19.237], [3.704, 7.378, 15.103], [1.754, 3.914, 14.665], [0.501, 8.281, 14.679], [5.94, 7.892, 18.264], [1.14, 5.002, 11.659], [4.915, 3.068, 14.026], [7.062, 2.25, 14.547], [0.797, 2.505, 13.912], [7.246, 6.914, 15.35], [2.01, 1.271, 14.617], [6.974, 9.67, 14.635], [10.181, 1.728, 12.412], [4.5, 5.518, 14.722], [2.797, 0.533, 12.343], [5.57, 4.297, 17.1], [8.809, 8.717, 15.647]]}, "structure_after_r2SCAN": {"cell_angstrom": [10.5, 10.5, 28.0], "elements": "O Si O Si O O Si Si O Si O Si O O O O Si O O O O Si Si O O O Si O O O O O Si O O O O Si O O O O Si O O Si Si Si O O O Si O O Si O O O O O O Si Si O O O O O Si Si Si Si O O O O O Hf O Hf O Hf O O O O Hf O O O Hf O O O Hf Hf O O O O O Hf O O O Hf O O O O O Hf Hf Hf Hf Hf Hf O O Hf O O O O Hf Hf O Hf O O Hf O Hf O O O O Hf Hf Hf O O O O Ta O Na O O O Na Ta Na O Na O O Na Na O", "tags": "1100011110000011101010000110011010101000100101000000110010011111111111001212111211112212122112111112212212221221121221222122121222221111221212111111111111111111", "positions_angstrom": [[9.644, 9.739, 11.555], [6.934, 2.069, 10.956], [5.775, 4.204, 5.366], [0.482, 7.724, 6.009], [7.397, 4.171, 7.376], [2.801, 3.769, 9.818], [5.272, 10.426, 10.537], [0.568, 8.965, 11.649], [7.396, 3.278, 11.894], [7.151, 4.893, 5.929], [1.87, 5.605, 8.245], [2.647, 4.184, 8.255], [4.549, 8.046, 6.267], [10.038, 4.964, 7.241], [5.459, 1.418, 11.147], [7.156, 5.22, 10.153], [6.46, 6.569, 9.608], [0.224, 9.252, 5.465], [7.679, 7.652, 9.478], [6.677, 8.81, 7.38], [3.99, 7.457, 13.036], [1.114, 0.074, 5.917], [10.056, 5.0, 5.609], [2.691, 8.866, 8.17], [0.391, 0.531, 7.286], [10.021, 3.129, 14.912], [2.6, 4.093, 11.411], [0.072, 7.45, 7.585], [1.223, 1.496, 5.136], [10.147, 5.823, 9.707], [2.239, 2.766, 12.245], [8.544, 4.627, 5.105], [2.704, 9.181, 9.706], [0.797, 4.043, 5.129], [5.174, 9.387, 11.781], [3.434, 2.932, 5.42], [6.52, 10.062, 9.563], [5.918, 7.465, 6.898], [4.088, 4.281, 7.519], [10.306, 6.548, 5.127], [0.131, 7.395, 11.75], [8.363, 1.619, 7.471], [0.286, 5.98, 8.265], [7.002, 2.559, 9.442], [2.669, 10.062, 5.971], [7.572, 4.866, 11.682], [9.507, 0.617, 8.093], [7.537, 9.067, 8.726], [5.611, 6.534, 8.19], [2.092, 7.518, 5.957], [8.942, 9.605, 8.198], [4.738, 3.371, 6.323], [7.93, 0.934, 11.484], [9.794, 1.147, 9.643], [7.131, 2.637, 7.86], [1.788, 3.089, 7.383], [9.099, 5.3, 12.013], [5.706, 2.26, 7.093], [6.842, 6.506, 5.961], [6.515, 5.383, 12.788], [5.551, 7.018, 10.838], [9.55, 0.823, 11.249], [5.042, 4.68, 13.237], [3.241, 7.941, 10.573], [3.976, 4.765, 11.977], [1.208, 9.441, 10.186], [1.5, 9.355, 12.824], [3.762, 10.426, 9.919], [4.467, 7.897, 11.617], [10.45, 5.886, 11.289], [1.808, 2.898, 5.745], [3.081, 8.616, 6.605], [0.425, 0.509, 16.694], [2.239, 9.258, 22.428], [9.391, 2.92, 18.17], [5.739, 9.256, 22.424], [4.066, 6.198, 16.716], [0.348, 6.731, 18.259], [9.233, 5.564, 18.817], [3.99, 2.858, 21.99], [4.027, 3.331, 16.509], [4.011, 2.072, 18.334], [5.548, 0.708, 15.008], [7.478, 10.559, 16.878], [3.992, 4.328, 20.599], [7.491, 4.327, 20.608], [4.042, 2.003, 15.031], [2.248, 6.815, 22.373], [0.832, 8.405, 17.203], [0.489, 4.331, 20.612], [7.489, 2.854, 21.995], [2.184, 6.374, 15.168], [5.63, 0.423, 18.66], [9.239, 6.814, 22.38], [4.322, 7.138, 18.409], [0.523, 1.724, 18.36], [2.848, 8.956, 15.224], [5.49, 8.324, 15.373], [2.297, 6.029, 18.604], [2.243, 4.007, 22.42], [7.493, 1.602, 20.409], [5.51, 9.867, 16.799], [3.998, 6.856, 20.414], [0.482, 1.605, 20.414], [0.425, 5.243, 16.837], [5.742, 5.445, 20.896], [0.487, 9.576, 20.614], [7.492, 6.854, 20.418], [7.853, 5.676, 16.551], [3.988, 9.576, 20.608], [9.237, 4.005, 22.428], [9.141, 4.106, 16.599], [2.458, 4.833, 16.52], [3.991, 8.107, 22.001], [2.187, 9.861, 16.864], [0.489, 8.11, 22.008], [9.239, 5.446, 20.904], [2.173, 0.448, 18.776], [5.74, 1.562, 22.36], [7.489, 8.107, 22.004], [3.988, 1.601, 20.408], [9.262, 0.424, 18.774], [7.491, 9.574, 20.61], [5.741, 6.812, 22.374], [9.339, 9.591, 16.946], [0.488, 2.858, 21.998], [5.785, 2.889, 18.475], [5.74, 10.69, 20.891], [0.491, 6.857, 20.422], [9.237, 9.258, 22.432], [2.238, 0.194, 20.897], [5.737, 4.004, 22.421], [7.534, 6.719, 18.285], [3.738, 8.903, 17.749], [7.557, 2.873, 16.45], [9.076, 8.024, 18.177], [2.238, 1.566, 22.365], [9.238, 0.194, 20.898], [7.442, 1.728, 18.169], [2.242, 5.447, 20.898], [3.794, 0.78, 16.744], [9.235, 1.563, 22.371], [2.044, 3.055, 18.017], [5.785, 5.727, 18.818], [3.835, 7.32, 14.954], [2.144, 3.746, 14.746], [0.663, 8.045, 14.529], [6.138, 8.141, 17.929], [1.287, 5.055, 11.627], [5.139, 3.129, 13.691], [7.302, 2.28, 14.327], [1.014, 2.537, 13.856], [7.378, 7.001, 14.836], [2.156, 1.19, 14.474], [7.114, 9.745, 14.053], [10.335, 1.715, 12.341], [4.775, 5.551, 14.529], [2.844, 0.474, 12.331], [5.861, 4.495, 16.744], [8.945, 8.803, 15.234]]}, "run_times": ["melt and quench of 2 cells with the learned potential PET-MAD, 64 runs (160 atoms): 1,994 to 6,026 s each on 4 vCPUs (AMD EPYC, Intel Xeon).", "r²SCAN relaxation, 127 runs (160 atoms): 106 to 1,113 s each on 16 vCPUs (AMD EPYC, Intel Xeon).", "HSE06 single point, 4 runs (160 atoms): 590 to 739 s each on 16 vCPUs (AMD EPYC, Intel Xeon)."]}